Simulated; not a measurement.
{"film": "amorphous InGaZnO₄", "defect": "an oxygen vacancy", "method": "Plane-wave PAW DFT in VASP 6.6.1, with the potentials In_d, Ga_d_GW, Zn, O and H, at 450 eV, in a periodic amorphous cell of about 72 metal atoms, made self-consistent at the one k-point (¼, ¼, ¼). Each run begins with a rough one in PBEsol, which in a charged cell gives a BRMIX warning, as it starts from neutral atoms. Every run is a single point at a structure that r²SCAN relaxed in our DFT code, in a cell that a learned potential had quenched. A defect's structure is a minimum from a search about one site. It needn't be the lowest there, nor its charge the stable one. The cell has one defect for about 100 O, and a uniform background cancels any charge. Its O are matched to the perfect film's by the least movement, which also names any vacant site, and a distance from the defect is from the nearest of that site and its H. The O K edge is the absorption of X-rays by one O's 1s electron, in the dipole approximation, as the mean of three polarisations. The cell is made self-consistent, without spin, with a whole 1s electron or half of one taken from that O and from the cell, in the meta-GGA r²SCAN or LAK. With that density held, the empty levels are found at four special k-points. A line's energy is its level, plus the cost in total energy of the whole hole in the same functional, plus one constant for each method, which puts crystalline ZnO's highest peak at 537.6 eV, the median of seven published spectra, which span 1.1 eV. Lines are Gaussians, 1 eV wide at half height, and there are no vibrations or excitations of a second electron. Everything is for 528 to 548 eV. The edge is where the cross-section first reaches 0.25 Mb, the mean energy is weighted by it, and a peak is a maximum that stands out by 3% of the highest. An initial-state shift is the depth of r²SCAN's 1s level with no hole, less the mean in the perfect cell. For that, the levels of the half of the atoms that lie furthest from the defect are aligned with the perfect cell's. The O is the hydroxyl's, or at a vacancy the one within 4 Å whose level the vacancy changes most, up or down. It's compared with the O at the same site of the perfect film. A film's spectrum would be the mean over all its O. In, Ga and Zn count as bonded to O within 2.65, 2.35 and 2.5 Å, and to H within 2.45, 2.2 and 2.25, and H to O within 1.3.", "film's_making": "The film is modelled by 8 cubic, periodic and stoichiometric cells of 168 atoms, with no surface and no hydrogen of their own. A learned potential cooled each from a melt, at 10 K/ps from 1,900 to 700 K, at no pressure. r²SCAN relaxed the cells to zero pressure, though a cube keeps a shear stress of about 1 GPa, and aged them: it put a vacancy (neutral, and +2) or a proton at each O, or a hydride beside each metal atom, relaxed, undid that and relaxed again, and kept any form that was over 0.04 eV lower with no O–O or metal–metal bond. A wider search can still find lower ones. A sputtered or ALD film isn't made so, and its structure may differ.", "known_errors": "At three sites in r²SCAN with a whole hole, a 3×3×3 mesh in place of the four k-points changed the cross-section by 1% on average, and moved the edge and peaks by at most 0.1 eV, though a faint peak can come or go. No larger cell was tried, and no second code has repeated a spectrum.", "lab_check": "Six measured peaks of crystalline β-Ga₂O₃, In₂O₃ and Mg(OH)₂ were compared with our nearest ones. On the scale that we had fixed beforehand, from the highest peaks of ZnO and MgO, r²SCAN's with a whole hole were 1.0 eV off on average, or 30% of the peaks' spacing, which misses our bar of 15%. That matched different peaks of MgO, so after seeing the spectra we set the scale here on ZnO alone. On it the miss is 0.5 eV (15%) with a whole hole in either functional, which is no fresh test. Half a hole does as well on the oxides, but gives no separate first peak in the hydroxide. The heights weren't checked, and we found no measured spectrum of a film like these or of a defect.", "series": "O K edges: oxygen vacancies in amorphous InGaZnO₄", "cell": {"name": "cell 7, site 153", "atoms_with_no_defect": "In24 Ga24 Zn24 O96", "side_Å": 12.85, "film's_density_g/cm³": 5.84}, "charge": "0", "metals_about_the_vacant_site_in_the_perfect_film": "InGaZn", "atoms_within_4_Å_of_the_defect_or_described_below,_by_their_numbers_in_this_cell,_xyz_in_Å": "the vacant site: 0.00 0.00 0.00; In 3: 0.06 -0.98 0.95; Ga 34: -0.73 1.41 0.12; Zn 62: -0.67 -1.41 -1.72; O 148: 1.19 -1.65 -1.37; O 112: -1.04 -2.50 -0.14; O 91: 0.63 2.63 -0.39; Zn 71: 2.00 1.83 0.77; O 100: 1.15 1.13 2.32; Zn 70: 2.42 -0.27 -1.73; O 81: -2.04 1.91 -1.08; O 74: -1.95 -1.24 2.00; O 160: -1.78 1.96 1.58; O 97: 1.72 -1.74 1.99; O 130: 3.26 0.80 -0.30; O 128: 1.25 0.83 -3.11; O 138: -1.68 -0.50 -2.98; Ga 30: -2.81 -2.13 0.37; Zn 65: 1.33 2.63 -2.26; O 86: -3.64 -0.70 -0.58; Zn 50: 2.34 -0.19 3.20; Ga 35: -3.29 0.74 -2.13", "O": "atom 148", "is": "the most changed O within 4 Å", "neighbours_(and_how_many_O_each_metal_has)": "Zn at 1.89 Å (4 O), Zn at 1.91 Å (3 O), In at 2.07 Å (5 O)", "from_the_defect_Å": 2.46, "in_the_perfect_film": "Zn at 1.88 Å (4 O), Zn at 1.90 Å (4 O), In at 2.00 Å (5 O)", "moved_from_there_Å": 0.55, "initial-state_shift_in_r²SCAN_eV": 0.04, "of_which_the_change_from_the_perfect_film_eV": 0.78, "absorption_in_the_perfect_film": {"cross-section_in_Mb_at_every_0.5_eV_from_528_eV": {"r²SCAN, whole hole": "0.00 0.00 0.00 0.00 0.01 0.03 0.09 0.21 0.37 0.45 0.52 0.61 0.71 0.81 0.86 0.92 0.99 0.96 0.88 0.73 0.56 0.52 0.56 0.55 0.54 0.54 0.51 0.45 0.40 0.37 0.38 0.40 0.39 0.35 0.34 0.37 0.40 0.43 0.45 0.42 0.35", "r²SCAN, half a hole": "0.00 0.00 0.00 0.01 0.03 0.07 0.15 0.26 0.35 0.38 0.42 0.50 0.70 0.82 0.83 0.91 1.06 1.15 1.11 0.89 0.69 0.68 0.73 0.72 0.71 0.68 0.62 0.54 0.49 0.49 0.52 0.51 0.45 0.39 0.41 0.44 0.47 0.50 0.49 0.42 0.39", "LAK, whole hole": "0.00 0.00 0.00 0.00 0.01 0.04 0.10 0.24 0.39 0.48 0.57 0.64 0.72 0.80 0.85 0.91 0.95 0.91 0.82 0.66 0.51 0.50 0.54 0.53 0.51 0.52 0.49 0.44 0.39 0.36 0.36 0.38 0.38 0.35 0.34 0.37 0.40 0.42 0.44 0.40 0.34"}, "peaks_in_eV_(and_Mb)": {"r²SCAN, whole hole": "536.1 (0.99), 539.2 (0.57), 547.0 (0.45)", "r²SCAN, half a hole": "536.6 (1.15), 539.1 (0.73), 543.2 (0.52), 546.6 (0.51)", "LAK, whole hole": "536.0 (0.95), 539.1 (0.54), 547.0 (0.44)"}, "edge_eV": {"r²SCAN, whole hole": 531.62, "r²SCAN, half a hole": 531.43, "LAK, whole hole": 531.54}, "mean_energy_eV": {"r²SCAN, whole hole": 538.75, "r²SCAN, half a hole": 538.99, "LAK, whole hole": 538.66}}, "absorption_with_the_defect": {"cross-section_in_Mb_at_every_0.5_eV_from_528_eV": {"r²SCAN, whole hole": "0.00 0.00 0.00 0.00 0.00 0.03 0.11 0.20 0.32 0.53 0.79 0.84 0.74 0.75 0.88 0.97 0.99 1.00 0.87 0.68 0.53 0.44 0.45 0.49 0.47 0.41 0.39 0.36 0.32 0.30 0.29 0.31 0.34 0.37 0.36 0.35 0.39 0.42 0.43 0.45 0.48", "r²SCAN, half a hole": "0.00 0.00 0.00 0.00 0.02 0.06 0.14 0.25 0.37 0.54 0.70 0.77 0.78 0.82 0.89 0.99 1.16 1.26 1.13 0.90 0.70 0.62 0.62 0.62 0.57 0.54 0.50 0.43 0.37 0.34 0.35 0.37 0.40 0.39 0.39 0.43 0.46 0.46 0.48 0.49 0.47", "LAK, whole hole": "0.00 0.00 0.00 0.00 0.01 0.05 0.13 0.22 0.34 0.56 0.81 0.83 0.73 0.78 0.89 0.95 0.95 0.94 0.80 0.62 0.48 0.40 0.43 0.47 0.44 0.39 0.38 0.35 0.31 0.29 0.29 0.30 0.32 0.35 0.35 0.35 0.39 0.41 0.42 0.45 0.47"}, "peaks_in_eV_(and_Mb)": {"r²SCAN, whole hole": "533.3 (0.85), 536.3 (1.00), 539.6 (0.49)", "r²SCAN, half a hole": "536.4 (1.26)", "LAK, whole hole": "533.2 (0.85), 535.5 (0.95), 539.6 (0.47)"}, "edge_eV": {"r²SCAN, whole hole": 531.73, "r²SCAN, half a hole": 531.49, "LAK, whole hole": 531.67}, "mean_energy_eV": {"r²SCAN, whole hole": 538.47, "r²SCAN, half a hole": 538.57, "LAK, whole hole": 538.4}}, "change_from_the_perfect_film_eV": {"edge": {"r²SCAN, whole hole": 0.11, "r²SCAN, half a hole": 0.06, "LAK, whole hole": 0.13}, "mean energy": {"r²SCAN, whole hole": -0.28, "r²SCAN, half a hole": -0.42, "LAK, whole hole": -0.27}}, "run_times": ["r²SCAN ground state, with core levels and field gradients, in VASP, 2 runs (167 to 168 atoms): 541 to 628 s each on 16 vCPUs (AMD EPYC, Intel Xeon).", "r²SCAN single point with a core hole, and its absorption at that density, in VASP, 2 runs (167 to 168 atoms): 1,996 to 2,516 s each on 16 vCPUs (Intel Xeon).", "r²SCAN single point with half a core hole, and its absorption at that density, in VASP, 2 runs (167 to 168 atoms): 1,741 to 1,964 s each on 16 vCPUs (Intel Xeon).", "LAK single point with a core hole, and its absorption at that density, in VASP, 2 runs (167 to 168 atoms): 1,861 to 4,637 s each on 16 vCPUs (Intel Xeon).", "LAK ground state, with core levels and field gradients, in VASP, 2 runs (167 to 168 atoms): 879 to 1,023 s each on 16 vCPUs (AMD EPYC)."]}